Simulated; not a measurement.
{"formula": "C13H13N4O7P", "space_group": "P-1", "property": "electric field gradients and quadrupole couplings", "method": {"name": "r²SCAN+rVV10", "program": "dft", "known_error": "In our tests on 74 crystals, 83 quadrupole couplings of various elements lay typically 10% from the measured ones, and within 25% four times in five, though small ones can be far off."}, "notes": ["The gradients are for atoms at rest. Vzz is the tensor's principal value of largest size. A coupling is the size of eQVzz/h, for the isotope's tabulated quadrupole moment Q (Stone, IAEA, INDC(NDS)-0833, 2021). A site's number counts its element's sites in the structure's order.", "Our tests had no ²H, and no ¹⁴N in a molecule. Where water or a CH₃, NH₃ or NH₄ group turns, a measured coupling is an average, and can be far smaller."], "caution": "Some of these results are doubtful; see the notes after them.", "structure": {"cell": {"a": 8.087, "b": 8.498, "c": 11.41, "alpha": 68.82, "beta": 89.59, "gamma": 85.15}, "sites": [["C", "2i", 0.0317, 0.0977, 0.2227], ["C", "2i", 0.1777, 0.6027, 0.0489], ["C", "2i", 0.2021, 0.7525, 0.0681], ["C", "2i", 0.2112, 0.5287, 0.5238], ["C", "2i", 0.215, 0.3556, 0.5557], ["C", "2i", 0.2269, 0.8807, 0.0869], ["C", "2i", 0.2506, 0.5598, 0.9557], ["C", "2i", 0.2741, 0.2029, 0.8648], ["C", "2i", 0.3002, 0.6277, 0.4217], ["C", "2i", 0.3023, 0.2793, 0.4826], ["C", "2i", 0.3576, 0.6608, 0.8644], ["C", "2i", 0.3887, 0.5516, 0.3509], ["C", "2i", 0.3901, 0.3756, 0.3757], ["H", "2i", 0.0551, 0.9712, 0.8085], ["H", "2i", 0.0335, 0.7966, 0.7596], ["H", "2i", 0.0985, 0.0151, 0.3085], ["H", "2i", 0.0995, 0.5158, 0.1147], ["H", "2i", 0.1416, 0.2045, 0.884], ["H", "2i", 0.1454, 0.2791, 0.6336], ["H", "2i", 0.2279, 0.4389, 0.9507], ["H", "2i", 0.302, 0.3288, 0.8039], ["H", "2i", 0.299, 0.763, 0.3991], ["H", "2i", 0.3123, 0.11, 0.8225], ["H", "2i", 0.3818, 0.7866, 0.8615], ["H", "2i", 0.4552, 0.6276, 0.2711], ["H", "2i", 0.4594, 0.1856, 0.307], ["P", "2i", 0.3022, 0.053, 0.1089], ["O", "2i", 0.0431, 0.5202, 0.6897], ["O", "2i", 0.0837, 0.7652, 0.5489], ["O", "2i", 0.1459, 0.1688, 0.1226], ["O", "2i", 0.2563, 0.0181, 0.6277], ["O", "2i", 0.3413, 0.032, 0.444], ["O", "2i", 0.372, 0.1637, 0.9793], ["O", "2i", 0.4274, 0.0055, 0.2116], ["N", "2i", 0.1071, 0.6099, 0.5926], ["N", "2i", 0.299, 0.0981, 0.5209], ["N", "2i", 0.4254, 0.5964, 0.7865], ["N", "2i", 0.4748, 0.3073, 0.2996]], "relaxed_in": "r²SCAN+rVV10", "starting_structure": "a measured one from the Crystallography Open Database"}, "values": {"sites": {"C1": {"Vzz_1e21_V_per_m2": 5.48, "asymmetry": 0.06}, "C2": {"Vzz_1e21_V_per_m2": -2.01, "asymmetry": 0.99}, "C3": {"Vzz_1e21_V_per_m2": -3.4, "asymmetry": 0.21}, "C4": {"Vzz_1e21_V_per_m2": 2.52, "asymmetry": 0.99}, "C5": {"Vzz_1e21_V_per_m2": 3.43, "asymmetry": 0.23}, "C6": {"Vzz_1e21_V_per_m2": -1.91, "asymmetry": 0.15}, "C7": {"Vzz_1e21_V_per_m2": 3.36, "asymmetry": 0.24}, "C8": {"Vzz_1e21_V_per_m2": 5.55, "asymmetry": 0.1}, "C9": {"Vzz_1e21_V_per_m2": 3.73, "asymmetry": 0.31}, "C10": {"Vzz_1e21_V_per_m2": 2.56, "asymmetry": 0.51}, "C11": {"Vzz_1e21_V_per_m2": 2.71, "asymmetry": 0.59}, "C12": {"Vzz_1e21_V_per_m2": 2.4, "asymmetry": 0.66}, "C13": {"Vzz_1e21_V_per_m2": -2.57, "asymmetry": 0.8}, "H1": {"Vzz_1e21_V_per_m2": 2.77, "asymmetry": 0.08, "isotope": "2H", "quadrupole_coupling_size_MHz": 0.191, "highest_NQR_line_MHz": 0.147}, "H2": {"Vzz_1e21_V_per_m2": 2.79, "asymmetry": 0.09, "isotope": "2H", "quadrupole_coupling_size_MHz": 0.193, "highest_NQR_line_MHz": 0.149}, "H3": {"Vzz_1e21_V_per_m2": 2.68, "asymmetry": 0.1, "isotope": "2H", "quadrupole_coupling_size_MHz": 0.185, "highest_NQR_line_MHz": 0.143}, "H4": {"Vzz_1e21_V_per_m2": 2.78, "asymmetry": 0.07, "isotope": "2H", "quadrupole_coupling_size_MHz": 0.192, "highest_NQR_line_MHz": 0.147}, "H5": {"Vzz_1e21_V_per_m2": 2.68, "asymmetry": 0.11, "isotope": "2H", "quadrupole_coupling_size_MHz": 0.185, "highest_NQR_line_MHz": 0.144}, "H6": {"Vzz_1e21_V_per_m2": 2.87, "asymmetry": 0.02, "isotope": "2H", "quadrupole_coupling_size_MHz": 0.198, "highest_NQR_line_MHz": 0.15}, "H7": {"Vzz_1e21_V_per_m2": 2.91, "asymmetry": 0.05, "isotope": "2H", "quadrupole_coupling_size_MHz": 0.201, "highest_NQR_line_MHz": 0.153}, "H8": {"Vzz_1e21_V_per_m2": 2.71, "asymmetry": 0.09, "isotope": "2H", "quadrupole_coupling_size_MHz": 0.187, "highest_NQR_line_MHz": 0.145}, "H9": {"Vzz_1e21_V_per_m2": 2.76, "asymmetry": 0.02, "isotope": "2H", "quadrupole_coupling_size_MHz": 0.191, "highest_NQR_line_MHz": 0.144}, "H10": {"Vzz_1e21_V_per_m2": 2.66, "asymmetry": 0.1, "isotope": "2H", "quadrupole_coupling_size_MHz": 0.184, "highest_NQR_line_MHz": 0.142}, "H11": {"Vzz_1e21_V_per_m2": 2.6, "asymmetry": 0.08, "isotope": "2H", "quadrupole_coupling_size_MHz": 0.18, "highest_NQR_line_MHz": 0.138}, "H12": {"Vzz_1e21_V_per_m2": 2.9, "asymmetry": 0.05, "isotope": "2H", "quadrupole_coupling_size_MHz": 0.201, "highest_NQR_line_MHz": 0.153}, "H13": {"Vzz_1e21_V_per_m2": 2.97, "asymmetry": 0.18, "isotope": "2H", "quadrupole_coupling_size_MHz": 0.205, "highest_NQR_line_MHz": 0.163}, "P": {"Vzz_1e21_V_per_m2": -5.35, "asymmetry": 0.2}, "O1": {"Vzz_1e21_V_per_m2": -21.5, "asymmetry": 0.78, "isotope": "17O", "quadrupole_coupling_size_MHz": 13.3, "highest_NQR_line_MHz": 3.65}, "O2": {"Vzz_1e21_V_per_m2": -22.3, "asymmetry": 0.67, "isotope": "17O", "quadrupole_coupling_size_MHz": 13.8, "highest_NQR_line_MHz": 3.87}, "O3": {"Vzz_1e21_V_per_m2": 15.1, "asymmetry": 0.69, "isotope": "17O", "quadrupole_coupling_size_MHz": 9.36, "highest_NQR_line_MHz": 2.61}, "O4": {"Vzz_1e21_V_per_m2": -21.8, "asymmetry": 0.71, "isotope": "17O", "quadrupole_coupling_size_MHz": 13.5, "highest_NQR_line_MHz": 3.74}, "O5": {"Vzz_1e21_V_per_m2": -21.7, "asymmetry": 0.75, "isotope": "17O", "quadrupole_coupling_size_MHz": 13.4, "highest_NQR_line_MHz": 3.71}, "O6": {"Vzz_1e21_V_per_m2": 15.5, "asymmetry": 0.65, "isotope": "17O", "quadrupole_coupling_size_MHz": 9.59, "highest_NQR_line_MHz": 2.69}, "O7": {"Vzz_1e21_V_per_m2": 6.73, "asymmetry": 0.14, "isotope": "17O", "quadrupole_coupling_size_MHz": 4.17, "highest_NQR_line_MHz": 1.24}, "N1": {"Vzz_1e21_V_per_m2": -2.09, "asymmetry": 0.33, "Vzz_axis": "at 60° to its shortest bond (to O)", "isotope": "14N", "quadrupole_coupling_size_MHz": 1.03, "highest_NQR_line_MHz": 0.86}, "N2": {"Vzz_1e21_V_per_m2": -1.82, "asymmetry": 0.5, "Vzz_axis": "at 62° to its shortest bond (to O)", "isotope": "14N", "quadrupole_coupling_size_MHz": 0.899, "highest_NQR_line_MHz": 0.786}, "N3": {"Vzz_1e21_V_per_m2": -11.1, "asymmetry": 0.25, "Vzz_axis": "at 43° to its shortest bond (to C)", "isotope": "14N", "quadrupole_coupling_size_MHz": 5.5, "highest_NQR_line_MHz": 4.48}, "N4": {"Vzz_1e21_V_per_m2": -7.25, "asymmetry": 0.75, "Vzz_axis": "at 90° to the line to its nearest atom, an H", "isotope": "14N", "quadrupole_coupling_size_MHz": 3.58, "highest_NQR_line_MHz": 3.36}}}, "ground_state": {"method": "r²SCAN+rVV10", "program": "dft", "energy_above_hull_meV_per_atom": 510, "magnetic_order": "none"}, "notes_on_the_results": {"notes": ["By Löwdin's projections, N1's p orbital along the axis of Vzz holds 1.13 electrons, and the two across it 1.07 each on average; N3's p orbital along the axis of Vzz holds 1.58 electrons, and the two across it 1.08 each on average; N4's p orbital along the axis of Vzz holds 1.52 electrons, and the two across it 1.18 each on average. These counts move charge from anions to cations, so they compare only between sites with like neighbours, and to about 0.03 electron. In our tests such counts followed large changes of a gradient, but not always those of about 10%.", "Where the asymmetry is near 1, Vzz's sign and axis say little.", "The remaining notes are on the crystal's structure and ground state.", "Its volume ends 5% smaller than in the measured structure from which it began. The calculation leaves out thermal and zero-point expansion.", "In our tests on crystals of molecules, so narrow a gap in r²SCAN+rVV10 was typically 25 to 40% narrower than HSE06's, which may itself be too narrow."]}, "run_times": {"this_property": ["r²SCAN+rVV10 single point with electric field gradients (76 atoms, 72 k-points): 69 s on 16 vCPUs (Intel Xeon).", "r²SCAN+rVV10 single point (76 atoms, 72 k-points): 68 s on 16 vCPUs (Intel Xeon).", "Together these used 37 vCPU-minutes."]}}